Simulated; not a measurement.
{"formula": "Sc4CSb2", "space_group": "I4/mmm", "property": "surface energy and work function", "of": {"face": "(1 0 1)", "terminations": ["half a plane of Sb, with Sc at 0.61 Å beneath it as cut", "half a plane of Sb, with Sc at 0.86 Å beneath it as cut"]}, "method": {"name": "r²SCAN on a slab", "program": "dft", "known_error": "In our r²SCAN tests on four faces of Fe and Ni, work functions were 0.25 to 1.0 eV too low, and Fe's mean surface energy matched measurement; other magnets' are untested."}, "notes": ["The slab was started in the crystal's magnetic order, and no other was tried at the face.", "The surface stress is rough: in our test on one face of a metal, it went from 0.8 to 1.9 N/m with the mesh and the thickness.", "The cut leaves half of one plane on each side, and a face that ends in a whole plane can have very different values.", "The cut breaks 21.8 Sc–Sb (2.99 to 3.14 Å), 11.6 Sc–Sc (3.14 to 3.19 Å) and 2.9 Sc–C (2.22 Å) bonds per nm², for the two new faces together.", "The slab's two sides differ, so its energy and stress are their means, and any pair of numbers is in the order of the terminations.", "The slab is bare and stoichiometric. A learned potential (PET-OMat) chose its cut and starting positions, from which r²SCAN relaxed it, with its middle held. A reconstruction may have been missed, and no other thickness was tried.", "The values leave out spin–orbit coupling."], "caution": "The crystal's structure or ground state is in some doubt; see the notes after the results.", "structure": {"cell": {"a": 4.441, "c": 14.855}, "sites": [["Sc", "4c", 0, 0.5, 0], ["Sc", "4e", 0, 0, 0.1542], ["C", "2a", 0, 0, 0], ["Sb", "4e", 0, 0, 0.3555]], "relaxed_in": "r²SCAN", "starting_structure": "a calculated one from the Open Quantum Materials Database", "slab": {"atoms": 42, "thickness_A": 12.8, "surface_cell": {"a": 8.06, "b": 8.88, "gamma": 74.0}}}, "values": {"mean_surface_energy_J_per_m2": 1.19, "work_function_eV": [3.57, 3.82], "mean_tensile_surface_stress_averaged_over_directions_N_per_m": 1.1, "outer_atoms_move_out_from_slab_middle_A": [{"Sb": -0.13}, {"Sb": -0.18}]}, "ground_state": {"method": "r²SCAN", "program": "dft", "energy_above_hull_meV_per_atom": 0, "magnetic_order": "ferromagnetic", "kind_of_order_is_decided_in_this_method": false}, "notes_on_the_results": {"notes": ["Another cut of this face gives 1.23 J/m², as the mean of its two sides.", "The remaining notes are on the crystal's structure and ground state.", "The magnetic order is undecided, since the lowest states are too close to rank with confidence. DFT often gives a metal weak moments that the real one lacks, so this one's may not be real."]}, "run_times": {"this_property": ["The learned potential PET-OMat, first guess at the structure, which DFT may not use (7 atoms): 10 s on 4 vCPUs (AMD EPYC).", "The learned potential PET-OMat, screening and relaxations of candidate slabs, 3 runs (at most 96 atoms): from 40 s (1 face) to 2.6 min (13 faces) on 16 vCPUs (AMD EPYC), summing to 4.2 min.", "r²SCAN relaxation in a fixed cell (14 atoms, 81 k-points, spin-polarised, cell with vacuum, 4 steps): 47 s on 4 vCPUs (AMD EPYC 9R45).", "r²SCAN relaxation in a fixed cell, 4 runs (spin-polarised, cell with vacuum, 5 steps): from 4.3 min (21 atoms, 45 k-points) to 12 min (42 atoms, 25 k-points) on 16 vCPUs (Intel Xeon), summing to 28 min.", "r²SCAN single point, 2 runs (spin-polarised): 86 s (7 atoms, 1,521 k-points) and 1.7 min (14 atoms, 169 k-points, cell with vacuum) on 4 vCPUs.", "r²SCAN single point, 8 runs (spin-polarised): from 82 s (7 atoms, 1,456 k-points) to 14 min (56 atoms, 42 k-points, cell with vacuum) on 16 vCPUs (Intel Xeon), summing to 48 min.", "Together these used 22 vCPU-hours.", "These runs were for 5 cuts of its faces together."]}}